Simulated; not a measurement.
{"formula": "Ca6Sn2Ge", "space_group": "P-62m", "property": "Mössbauer parameters", "of": {"nucleus": "119Sn"}, "method": {"name": "r²SCAN", "program": "dft", "known_error": "In our tests its isomer shifts missed 27 measured ones by 0.12 mm/s on average, and its splittings were typically a quarter off, and too large for tin(II)."}, "notes": ["The parameters are for atoms at rest. Velocities are for the γ ray of 23.87 keV. The splitting has the sign of eQVzz, for the excited level's tabulated quadrupole moment Q of −132 mb (Stone, IAEA, INDC(NDS)-0833, 2021).", "The isomer shift is against CaSnO₃ or SnO₂, from the density at the nucleus by a straight line that is fitted to the measured shifts of 27 sites. How well it ranks similar crystals hasn't been tested.", "Spin–orbit coupling is left out, which can move the gradients at and beside Sn. In our tests it moved some heavy elements' by next to nothing, and Bi's in Bi₂Se₃ by over half."], "caution": "The crystal's structure or ground state is in some doubt; see the notes after the results.", "structure": {"cell": {"a": 8.243, "c": 4.709}, "sites": [["Ca", "3f", 0.2473, 0, 0], ["Ca", "3g", 0.5864, 0, 0.5], ["Sn", "2c", "1/3", "2/3", 0], ["Ge", "1b", 0, 0, 0.5]], "relaxed_in": "r²SCAN", "starting_structure": "a calculated one from the Alexandria database"}, "values": {"sites": {"Sn": {"isomer_shift_mm_per_s": 1.81, "quadrupole_splitting_mm_per_s": -0.25, "Vzz_1e21_V_per_m2": 3.04, "asymmetry": 0, "Vzz_axis": "along c"}}}, "ground_state": {"method": "r²SCAN", "program": "dft", "energy_above_hull_meV_per_atom": 34, "magnetic_order": "none"}, "notes_on_the_results": {"notes": ["By Löwdin's projections, Sn's valence shell holds 1.45 s and 3.75 p electrons, of which the p orbital along the axis of Vzz holds 1.23 electrons, and the two across it 1.26 each on average. These counts move charge from anions to cations, so they compare only between sites with like neighbours, and to about 0.03 electron. In our tests an imbalance of under 0.2 electron followed the gradient poorly. In a few test crystals an s electron was worth about +3.6 mm/s of shift, and a p electron −0.4.", "The remaining notes are on the crystal's structure and ground state.", "In r²SCAN, a gap as narrow as this crystal's is often half the real one, or less."]}, "run_times": {"this_property": ["r²SCAN single point with electric field gradients (9 atoms, 1,700 k-points): 21 s on 16 vCPUs (AMD EPYC).", "r²SCAN single point with electric field gradients (9 atoms, 896 k-points): 53 s on 4 vCPUs (AMD EPYC).", "r²SCAN single point (9 atoms, 396 k-points): 37 s on 4 vCPUs (AMD EPYC).", "Together these used 12 vCPU-minutes."]}}